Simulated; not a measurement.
{"defect": "a vacancy of In", "place": "0.2 Å into the InP from interface 2, the lower cation-terminated (001) face of InP under HfO₂", "stack": "HfO₂ on In-terminated InP(001)", "series": ["the In vacancy in a stack of HfO₂ on In-terminated InP(001), by its depth at interface 2, the lower cation-terminated (001) face of InP under HfO₂"], "model": "The clean cell has 221 atoms and is 11.8 × 11.8 Å in the plane. It repeats 16 Å of InP and 12 Å of amorphous HfO₂, with no vacuum. The cell is a periodic stack of 16 Å of InP(001), at its own r²SCAN lattice in the plane, and 12 Å of amorphous HfO₂, of about 9.7 g/cm³. The channel's two faces have 36 In–O and 2 In–H bonds. Two of the crystal's own bonds beside them have opened. The film has just enough oxygen to close every shell. The learned potentials NEP89 and PET-MAD melted the film and cooled it over about 160 ps, with restraints that kept the faces' chosen bonds, the layers and a small dipole, and kept it from crystallising. It was chosen from several such quenches for a clean gap and a weak field in the channel, in r²SCAN. r²SCAN made and undid 24 defects in it, to let it settle, and relaxed its atoms and its period. A real interface has many local structures, and this is only one model.", "method": "Plane-wave PAW DFT in our DFT code, with waves that fade out about a cutoff of 510 eV and end at 561, the one k-point (¼, ¼, ¼) and 0.01 eV of Gaussian smearing. The meta-GGA r²SCAN and the screened hybrid HSE06 each relaxed all the atoms, at a fixed lattice. The learned potential PET-MAD, which knows no charge, relaxed 68 starts near this site and proposed 20 forms. Rough neutral single points, and then the relaxed states' orbitals, suggested which charges could be stable with the Fermi level between about -1.5 and 2.9 eV on HSE06's scale below. No charge past ±4 was tried, nor past ±2 in a cell that differs from the clean one only by an O atom or an added H. r²SCAN relaxed the likeliest forms, and some that were built by rule, with the charge +4, +3, +2, +1, 0, −1, −2 or −3. In each charge that it held, it also relaxed any new form among the lowest two that another learned potential found from those forms and 32 or more distortions. That search had two rounds, whose starts and forms are counted together, repeats included. The second had more and other distortions, and handed up to twice as many forms to r²SCAN. In the end each charge's Gaussian was moved across the layers from the defect's centre, by its fitted dipole over that charge and by 4 Å at most. The dipole was fitted again there, and that correction is the one used unless it gave a lower energy. The forms were then ranked again. HSE06 relaxed the lowest of them and further starts, with the charge +4, +3, +2, +1, 0, −1, −2 or −3. Each charge's lowest state was then solved again, in every functional, with a free spin and a search for lower electronic states. A charge counts only if it stays at the defect. Its periodic images are removed by this study's own solution of Komsa and Pasquarello's model, with a Gaussian charge and a fitted dipole between layers of calculated permittivity, lined up at the far atoms. As a check, HSE06 relaxed each state again in a cell of twice the area, without that search. A layer's band edges are calculated apart, in the same functional on a k-mesh, and lined up by the potential at its inner atoms. They are the bulk material's, and lack a thin layer's confinement, though a monolayer's are those of the lone sheet. A crystal's have r²SCAN's shift from spin–orbit coupling, which nothing else has, and a glass's lie in the tails of its bands. No energy has vibrations or temperature.", "known_errors": "Against 10 measured levels of dangling bonds at Si and SiC under SiO₂, HSE06 was 0.58 eV off on average (28% of the gap). That failed our check, as it did no better between like cases than predicting no change. On Si its +1/0 levels were on average 0.31 eV too low (28%), and its 0/−1 levels 0.13 eV too high (12%). On SiC those of a C adatom over a second-layer C, which may not be the measured centre, were 2.01 eV too high (62%). Against 46 measured levels of main-group defects in bulk crystals, placed in the middle of such stacks' channels, HSE06 gave a value for 43, and was 0.13 eV off on average (7% of the gap). That missed our marks, but beat predicting no change between like cases. Against 24 measured levels of transition metals placed likewise, HSE06 was 0.18 eV off on average (13% of the gap). That passed our check. Against 9 measured levels in insulators, which are less surely assigned, HSE06 gave a value for 7, and was 0.54 eV off on average (8% of the insulator's calculated gap), mostly too low. That missed our marks, but beat predicting no change between like cases. Against 36 measured valence offsets at insulators, HSE06 was 0.73 eV off on average (36% of their size), mostly too low. That missed our marks, but beat predicting no change between like cases. HSE06's isotropic hyperfine couplings were a median of 22% from 9 measured ones. That missed our marks, but beat predicting no change between like cases. This stack's HSE06 barrier for holes from InP into amorphous HfO₂, as a mean over its interfaces, is 0.15 eV (8%) under one laboratory's measurement. This stack's HSE06 barrier for electrons from the valence edge of InP into amorphous HfO₂, as a mean over its interfaces, is 0.01 eV (0%) over one laboratory's measurement. A 4×4 k-mesh moved r²SCAN's formation energies of seven defects by up to 0.03 eV (about 1%) in a stack on Si that is 12 Å wide, and a Si vacancy's by 0.18 eV (about 5%) in one of 11 Å. The search for forms had one round unless the method says two, and it can miss a lower one, above all in a glass. After one round, a harder search put some charge over 0.1 eV lower in r²SCAN in 18 of 70 random defects, by 0.55 eV on average (19% of those formation energies) and up to 1.3. After two, a third round did so in 8 of 50 others, by 0.47 eV on average (23% of those formation energies) and up to 1.0. A state with fewer than two unpaired electrons had our DFT code's light search for lower electronic states, and its standard one lowered none of 180 such states. In 139 defects, VASP's r²SCAN levels on the same structures differed by 0.02 eV on average (0.8% of the first layer's HSE06 gap).", "notes": ["In HSE06's charge +4, +3, +2, +1 and 0 a neighbouring P has moved into the vacant site and left its own, which makes another defect. So a level between such a charge and another joins two different defects.", "In HSE06 these atoms have left their sites in the clean stack, by up to 1.8 Å: in charge +3, +2 and +1, O105; in charge −1, In6. The energies and levels of such a charge include that rearrangement.", "In HSE06's charge +3, +2, +1 and 0 the stack has rebonded well beyond the defect, and an atom over 5 Å away has moved by over 1 Å. Its energy and levels include that rearrangement.", "In HSE06's charge −1 one of the stack's own H atoms has left its bond (In6–H110), which makes another defect. Its energy and levels include that reaction.", "In a cell of twice the area, charge 0 relaxed to other bonds, which is part of its change there.", "At a level outside the gap of InP, one of the two charges would in time give its carrier to those bands. It stays at the defect here, since this thin cell's gap is wider or its own atoms hold it.", "In the cell of twice the area, the stack rearranged far from the defect in charge +2 and +1, so that gives no check."], "conventions": "Edges, levels and orbitals count from each functional's own valence edge of InP, where that layer comes nearest to the defect. A formation energy has the Fermi level there, and exchanges atoms with tetragonal In. A solid element has its r²SCAN structure, a dense k-mesh, and no spin unless it's Cr, Mn, Fe, Co or Ni. A hybrid's energy for a metal is a doubtful zero, as the program often warned there of an unstable state, and its search lowered Co and Ni by 0.1 to 0.3 eV an atom. Atoms keep their numbers in the clean stack. The near atoms' places count from the defect's centre, with z across the layers. Each is at its periodic image nearest that, so a bond may cross the cell's edge. An IAO charge is an atom's charge in our DFT code's intrinsic atomic orbitals. A distortion includes any shift of whole layers against each other, which so small a cell can exaggerate.", "the_site_in_the_clean_stack_in_HSE06": {"atoms": [{"atom": "In5", "bonds_angstrom": ["O 2.079", "O 2.168", "O 2.283", "P 2.667", "P 2.676"], "iao_charge": 0.82}], "distances_between_its_neighbours_angstrom": [2.59, 3.17, 3.22, 3.4, 3.65, 3.76]}, "band_edges_eV": {"HSE06": {"InP": {"valence": 0.0, "conduction": 1.32}, "amorphous HfO₂": {"valence": -1.54, "conduction": 4.02}}, "HISS": {"InP": {"valence": 0.0, "conduction": 1.7}, "amorphous HfO₂": {"valence": -1.92, "conduction": 4.44}}, "TASK": {"InP": {"valence": 0.0, "conduction": 1.78}, "amorphous HfO₂": {"valence": -1.13, "conduction": 4.18}}, "r²SCAN": {"InP": {"valence": 0.0, "conduction": 1.0}, "amorphous HfO₂": {"valence": -1.1, "conduction": 3.35}}, "G₀W₀ from HSE06, in the bulk crystal, on HSE06's scale, with no like correction to the defect's levels": {"known_error": "G₀W₀'s edges aren't shown to be better than the hybrids'. It has no vertex terms or vibrations, its gap of Si is 1.41 eV, or 26% over the 1.12 measured at room temperature, and a start from r²SCAN made seven crystals' gaps 6 to 15% narrower.", "InP": {"valence": -0.57, "conduction": 0.9}}}, "lowest held charges as the Fermi level rises through the gap of InP": {"HSE06": ["+4", "+3", "+1"], "HISS": ["+4", "+3", "+1", "−3"], "TASK": ["+3", "+1", "−3"], "r²SCAN": ["+3", "+1"]}, "charge_transition_levels": [{"charges": "+4/+3", "eV": {"HSE06": 0.17, "HISS": 0.39, "TASK": -0.73, "r²SCAN": -0.02}, "against InP": {"in the gap": ["HSE06", "HISS"], "under the valence edge": ["TASK", "r²SCAN"]}, "in_HSE06": {"both_charges_can_be_the_lowest": true, "mass_weighted_distortion_angstrom_root_u": 36.0, "note": "The two charges differ in their bonds, so the distortion and any relaxation energy include that rebonding, which may have a barrier.", "from the edges of InP, eV": {"over_valence": 0.17, "under_conduction": 1.15}, "from the edges of amorphous HfO₂, eV": {"over_valence": 1.71, "under_conduction": 3.84}, "at the fixed atoms of charge +4": {"vertical_level_eV": 1.23, "relaxation_energy_eV": 1.05}, "eV in a cell of twice the area": 0.22}}, {"charges": "+3/+2", "eV": {"HSE06": 0.75, "HISS": 0.98, "TASK": 0.64, "r²SCAN": 0.35}, "against InP": {"in the gap": ["HSE06", "HISS", "TASK", "r²SCAN"]}, "in_HSE06": {"both_charges_can_be_the_lowest": false, "note": "The two charges differ in their bonds, so the distortion and any relaxation energy include that rebonding, which may have a barrier.", "from the edges of InP, eV": {"over_valence": 0.75, "under_conduction": 0.57}, "from the edges of amorphous HfO₂, eV": {"over_valence": 2.29, "under_conduction": 3.27}}}, {"charges": "+3/+1", "eV": {"HSE06": 0.41, "HISS": 0.6, "TASK": 0.28, "r²SCAN": 0.11}, "against InP": {"in the gap": ["HSE06", "HISS", "TASK", "r²SCAN"]}, "in_HSE06": {"both_charges_can_be_the_lowest": true, "note": "The two charges differ in their bonds, so the distortion and any relaxation energy include that rebonding, which may have a barrier.", "from the edges of InP, eV": {"over_valence": 0.41, "under_conduction": 0.91}, "from the edges of amorphous HfO₂, eV": {"over_valence": 1.95, "under_conduction": 3.6}}}, {"charges": "+2/+1", "eV": {"HSE06": 0.08, "HISS": 0.21, "TASK": -0.07, "r²SCAN": -0.13}, "against InP": {"in the gap": ["HSE06", "HISS"], "under the valence edge": ["TASK", "r²SCAN"]}, "in_HSE06": {"both_charges_can_be_the_lowest": false, "from the edges of InP, eV": {"over_valence": 0.08, "under_conduction": 1.24}, "from the edges of amorphous HfO₂, eV": {"over_valence": 1.62, "under_conduction": 3.94}, "at the fixed atoms of charge +2": {"vertical_level_eV": 0.55, "relaxation_energy_eV": 0.47}}}, {"charges": "+1/0", "eV": {"HSE06": 1.68, "HISS": 1.88, "TASK": 1.76, "r²SCAN": 1.35}, "against InP": {"over the conduction edge": ["HSE06", "HISS", "r²SCAN"], "in the gap": ["TASK"]}, "in_HSE06": {"both_charges_can_be_the_lowest": false, "note": "The two charges differ in their bonds, so the distortion and any relaxation energy include that rebonding, which may have a barrier.", "from the edges of InP, eV": {"over_valence": 1.68, "under_conduction": -0.36}, "from the edges of amorphous HfO₂, eV": {"over_valence": 3.22, "under_conduction": 2.33}, "at the fixed atoms of charge 0": {"vertical_level_eV": 1.17, "relaxation_energy_eV": 0.51}}}, {"charges": "+1/−3", "eV": {"HSE06": 1.5, "HISS": 1.7, "TASK": 1.33, "r²SCAN": 1.15}, "against InP": {"over the conduction edge": ["HSE06", "r²SCAN"], "in the gap": ["HISS", "TASK"]}, "in_HSE06": {"both_charges_can_be_the_lowest": true, "note": "The two charges differ in their bonds, so the distortion and any relaxation energy include that rebonding, which may have a barrier.", "from the edges of InP, eV": {"over_valence": 1.5, "under_conduction": -0.18}, "from the edges of amorphous HfO₂, eV": {"over_valence": 3.04, "under_conduction": 2.51}}}, {"charges": "0/−1", "eV": {"HSE06": 1.53, "HISS": 1.69, "TASK": 1.16, "r²SCAN": 1.09}, "against InP": {"over the conduction edge": ["HSE06", "r²SCAN"], "in the gap": ["HISS", "TASK"]}, "in_HSE06": {"both_charges_can_be_the_lowest": false, "mass_weighted_distortion_angstrom_root_u": 32.3, "note": "The two charges differ in their bonds, so the distortion and any relaxation energy include that rebonding, which may have a barrier.", "from the edges of InP, eV": {"over_valence": 1.53, "under_conduction": -0.21}, "from the edges of amorphous HfO₂, eV": {"over_valence": 3.07, "under_conduction": 2.48}, "eV in a cell of twice the area": 1.57}}, {"charges": "−1/−2", "eV": {"HSE06": 2.23, "HISS": 2.29, "TASK": 2.14, "r²SCAN": 1.86}, "against InP": {"over the conduction edge": ["HSE06", "HISS", "TASK", "r²SCAN"]}, "in_HSE06": {"both_charges_can_be_the_lowest": false, "note": "The two charges differ in their bonds, so the distortion and any relaxation energy include that rebonding, which may have a barrier.", "from the edges of InP, eV": {"over_valence": 2.23, "under_conduction": -0.91}, "from the edges of amorphous HfO₂, eV": {"over_valence": 3.77, "under_conduction": 1.79}, "eV in a cell of twice the area": 2.18}}, {"charges": "−2/−3", "eV": {"HSE06": 0.56, "HISS": 0.92, "TASK": 0.24, "r²SCAN": 0.3}, "against InP": {"in the gap": ["HSE06", "HISS", "TASK", "r²SCAN"]}, "in_HSE06": {"both_charges_can_be_the_lowest": false, "mass_weighted_distortion_angstrom_root_u": 6.1, "from the edges of InP, eV": {"over_valence": 0.56, "under_conduction": 0.76}, "from the edges of amorphous HfO₂, eV": {"over_valence": 2.1, "under_conduction": 3.45}, "at the fixed atoms of charge −2": {"vertical_level_eV": 1.17, "relaxation_energy_eV": 0.61}, "at the fixed atoms of charge −3": {"vertical_level_eV": 0.13, "relaxation_energy_eV": 0.43}, "eV in a cell of twice the area": 0.65}}], "U = E(q+1) + E(q−1) − 2E(q), in eV, by q": {"+3": {"HSE06": 0.58, "HISS": 0.59, "TASK": 1.37, "r²SCAN": 0.36}, "+2": {"HSE06": -0.67, "HISS": -0.77, "TASK": -0.71, "r²SCAN": -0.47}, "+1": {"HSE06": 1.6, "HISS": 1.67, "TASK": 1.83, "r²SCAN": 1.47}, "0": {"HSE06": -0.15, "HISS": -0.19, "TASK": -0.6, "r²SCAN": -0.26}, "−1": {"HSE06": 0.69, "HISS": 0.6, "TASK": 0.98, "r²SCAN": 0.78}, "−2": {"HSE06": -1.67, "HISS": -1.38, "TASK": -1.9, "r²SCAN": -1.56}}, "charge_states": [{"charge": "+4", "formation_energy_eV": {"HSE06": -1.2, "HISS": -1.65, "r²SCAN": 0.36}, "in_HSE06": {"net_spin_moment_mu_B": 1, "atoms": [{"atom": "O103", "bonds_angstrom": {"P13": 1.55, "Hf218": 2.076}, "bond_angles_degrees": [131.0], "iao_charge": -0.83, "iao_charge_in_the_clean_stack": -0.8}, {"atom": "O134", "bonds_angstrom": {"P13": 1.544, "Hf203": 2.074}, "bond_angles_degrees": [172.7], "iao_charge": -0.85, "iao_charge_in_the_clean_stack": -0.81}, {"atom": "O109", "bonds_angstrom": {"P13": 1.62, "Hf205": 2.247, "Hf197": 2.402, "Hf169": 2.587}, "bond_angles_degrees": [81.0, 97.3, 105.5, 115.5, 117.3, 133.4], "iao_charge": -0.84, "iao_charge_in_the_clean_stack": -0.79}, {"atom": "P13", "bonds_angstrom": {"O134": 1.544, "O103": 1.55, "O109": 1.62}, "bond_angles_degrees": [103.5, 107.8, 110.0], "iao_charge": 1.58, "iao_charge_in_the_clean_stack": -0.38}, {"atom": "P10", "bonds_angstrom": {"In2": 2.482, "In18": 2.603, "In21": 2.624}, "bond_angles_degrees": [86.2, 95.1, 107.5], "iao_charge": -0.35, "iao_charge_in_the_clean_stack": -0.38}, {"atom": "In6", "bonds_angstrom": {"H110": 1.771, "O171": 2.149, "P14": 2.497, "P15": 2.528}, "bond_angles_degrees": [85.4, 93.6, 101.7, 104.7, 120.3, 144.9], "iao_charge": 0.57, "iao_charge_in_the_clean_stack": 0.56}, {"atom": "In8", "bonds_angstrom": {"O112": 2.052, "O104": 2.081, "O165": 2.13, "P16": 2.518}, "bond_angles_degrees": [82.4, 99.6, 102.9, 114.1, 118.8, 128.4], "iao_charge": 1.0, "iao_charge_in_the_clean_stack": 0.79}, {"atom": "In22", "bonds_angstrom": {"P30": 2.447, "P14": 2.451, "P29": 2.456}, "bond_angles_degrees": [109.9, 113.6, 131.6], "iao_charge": 0.46, "iao_charge_in_the_clean_stack": 0.31}], "distances_across_the_defect_angstrom": {"O134–P13": 1.54, "O103–P13": 1.55, "O109–P13": 1.62, "O134–O109": 2.48, "O103–O134": 2.54, "O103–O109": 2.56}, "new_bonds_angstrom": {"In8–O165": 2.13, "P13–O103": 1.55, "P13–O109": 1.62, "P13–O134": 1.54, "O116–Hf197": 2.19, "O120–Hf218": 2.44}, "broken_bonds_angstrom": {"In6–O103": 3.0, "In8–P13": 5.43, "P13–In22": 5.36, "P13–In23": 5.58, "O116–Hf133": 2.92, "O134–Hf197": 3.49, "Hf142–O165": 3.18}, "largest_move_of_a_host_atom_angstrom": {"within 5 Å": 3.07, "beyond": 1.24}, "hirshfeld_spins": {"P13": 0.31, "P10": 0.21, "In18": 0.07, "O134": 0.06}, "hyperfine_couplings_MHz": [{"atom": "P13", "isotope": "P-31", "isotropic": 2372.8, "principal_values": [2258.6, 2261.8, 2597.9]}, {"atom": "P10", "isotope": "P-31", "isotropic": 1088.3, "principal_values": [1039.8, 1050.2, 1175.1]}, {"atom": "In18", "isotope": "In-115", "isotropic": 352.8, "principal_values": [322.8, 327.3, 408.2]}, {"atom": "In2", "isotope": "In-115", "isotropic": 68.8, "principal_values": [48.0, 53.2, 105.3]}], "localised_orbitals": [{"eV": -0.14, "spin": "up", "filling": 1.0, "share_on_the_near_atoms": 0.68, "largest_shares": {"P10": 0.25, "P13": 0.21, "In18": 0.07, "P25": 0.06}}, {"eV": 1.16, "spin": "down", "filling": 0.0, "share_on_the_near_atoms": 0.62, "largest_shares": {"P13": 0.23, "P10": 0.15, "In18": 0.08, "In2": 0.06}}], "included_correction_for_periodic_images_eV": 0.58, "near_atoms_angstrom": {"P13": [-0.1, -0.12, -0.45], "O103": [1.24, -0.89, -0.61], "O134": [0.05, 1.3, -1.04], "O109": [-1.18, -0.82, -1.43], "P10": [-1.57, -0.67, 1.76], "Hf205": [-3.32, -0.19, -1.1], "Hf218": [2.32, -1.43, -2.3], "O108": [-2.91, 1.75, -1.18], "O122": [1.11, -0.18, -3.47], "Hf203": [0.4, 3.1, -2.01], "O120": [0.27, -2.67, -2.76], "Hf197": [-0.82, -0.66, -3.79], "In21": [-0.27, -2.42, 3.22], "O102": [-1.88, -3.61, -0.08], "In2": [-3.11, -2.53, 1.21], "Hf169": [-1.66, -3.28, -2.08], "In6": [3.14, -2.69, 0.85], "O112": [2.23, 3.32, -1.37], "O171": [4.0, -1.68, -0.84], "P15": [1.13, -3.96, 1.7], "In18": [-3.24, 0.56, 3.32], "P14": [4.14, -0.85, 2.21], "O105": [-4.69, -1.07, 0.32], "In22": [2.88, 0.28, 3.98], "P29": [1.08, -1.09, 4.94], "O104": [4.88, 1.56, -0.82], "In8": [4.04, 3.41, -0.41], "H110": [4.26, -4.03, 1.18], "P16": [4.22, 4.78, 1.7], "O165": [4.6, 4.46, -2.17], "P30": [4.23, 2.09, 4.94]}}, "change of HSE06's formation energy in a cell of twice the area, eV": 0.0}, {"charge": "+3", "formation_energy_eV": {"HSE06": -1.02, "HISS": -1.26, "r²SCAN": 0.34}, "in_HSE06": {"net_spin_moment_mu_B": 0, "atoms": [{"atom": "O103", "bonds_angstrom": {"P10": 1.586, "Hf218": 2.074}, "bond_angles_degrees": [145.9], "iao_charge": -0.84, "iao_charge_in_the_clean_stack": -0.8}, {"atom": "O134", "bonds_angstrom": {"P10": 1.586, "Hf203": 2.021}, "bond_angles_degrees": [164.3], "iao_charge": -0.83, "iao_charge_in_the_clean_stack": -0.81}, {"atom": "O109", "bonds_angstrom": {"Hf205": 2.023, "Hf197": 2.091, "Hf169": 2.17}, "bond_angles_degrees": [96.8, 116.4, 130.0], "iao_charge": -0.77, "iao_charge_in_the_clean_stack": -0.79}, {"atom": "P13", "bonds_angstrom": {"P10": 2.363, "In22": 2.544, "In8": 2.548, "In23": 2.62}, "bond_angles_degrees": [102.0, 103.4, 107.1, 114.7, 114.8, 115.0], "iao_charge": -0.3, "iao_charge_in_the_clean_stack": -0.38}, {"atom": "P10", "bonds_angstrom": {"O103": 1.586, "O134": 1.586, "P13": 2.363}, "bond_angles_degrees": [95.0, 103.8, 104.7], "iao_charge": 1.04, "iao_charge_in_the_clean_stack": -0.38}, {"atom": "In1", "bonds_angstrom": {"O104": 2.105, "O141": 2.151, "P9": 2.48, "P14": 2.506}, "bond_angles_degrees": [80.2, 105.9, 106.1, 115.4, 119.7, 121.6], "iao_charge": 0.69, "iao_charge_in_the_clean_stack": 0.7}, {"atom": "O105", "bonds_angstrom": {"In2": 2.076, "Hf205": 2.141, "In18": 2.211}, "bond_angles_degrees": [100.8, 123.0, 133.9], "iao_charge": -0.83, "iao_charge_in_the_clean_stack": -0.81}, {"atom": "In2", "bonds_angstrom": {"O102": 2.022, "O105": 2.076, "O106": 2.19, "P11": 2.43}, "bond_angles_degrees": [81.2, 83.3, 111.1, 114.0, 117.1, 128.3], "iao_charge": 0.9, "iao_charge_in_the_clean_stack": 0.67}], "distances_across_the_defect_angstrom": {"O103–P10": 1.59, "O134–P10": 1.59, "P13–P10": 2.36, "O103–O134": 2.5, "O109–P10": 2.94, "O134–P13": 2.96}, "new_bonds_angstrom": {"In1–O141": 2.15, "In2–O106": 2.19, "In7–O190": 2.45, "P10–P13": 2.36, "P10–O103": 1.59, "P10–O134": 1.59, "In18–O105": 2.21}, "broken_bonds_angstrom": {"In1–O105": 3.46, "In2–P10": 4.73, "In6–O103": 3.11, "P10–In18": 4.74, "P10–In21": 4.81, "O105–Hf184": 3.96, "O106–Hf219": 3.28, "O121–Hf168": 3.02, "O134–Hf197": 3.36, "O141–Hf219": 3.44, "Hf163–O201": 2.97, "O167–Hf197": 3.22}, "largest_move_of_a_host_atom_angstrom": {"within 5 Å": 2.97, "beyond": 1.21}, "localised_orbitals": [{"eV": -0.72, "spin": "both", "filling": 1.0, "share_on_the_near_atoms": 0.35, "largest_shares": {"P10": 0.14, "P13": 0.1, "O103": 0.03, "O134": 0.03}}], "included_correction_for_periodic_images_eV": 0.26, "near_atoms_angstrom": {"P10": [0.34, 0.35, 0.07], "O103": [1.47, -0.63, -0.45], "O134": [0.26, 1.47, -1.04], "O109": [-1.54, -1.02, -1.73], "P13": [1.41, 1.72, 1.67], "Hf205": [-3.15, -0.1, -0.92], "O105": [-3.05, -0.62, 1.15], "O108": [-2.66, 1.84, -1.19], "Hf218": [2.5, -1.33, -2.1], "Hf197": [-0.53, -0.65, -3.52], "O122": [1.32, -0.11, -3.38], "O120": [0.19, -2.57, -2.79], "Hf203": [0.36, 3.22, -2.06], "O102": [-1.58, -3.54, 0.08], "Hf169": [-1.67, -3.17, -1.95], "In2": [-3.15, -2.69, 1.03], "In8": [3.13, 3.0, 0.29], "In22": [2.69, 0.46, 3.47], "In23": [-0.19, 3.23, 3.09], "O106": [-3.75, -2.29, -1.04], "In18": [-3.36, 0.49, 3.03], "In21": [0.11, -2.94, 3.57], "O104": [4.51, 1.74, -0.67], "P14": [4.38, -0.95, 2.27], "P9": [-4.55, 2.26, 1.7], "O141": [-5.35, -0.17, -0.98], "In1": [5.58, 0.67, 0.79], "P11": [-4.73, -4.19, 2.12]}}, "change of HSE06's formation energy in a cell of twice the area, eV": 0.05, "higher_forms_without_the_electronic_search": {"HSE06": [{"eV_higher": 0.09, "net_spin_moment_mu_B": 0, "new_bonds_angstrom": {"In8–O165": 2.14, "P13–O103": 1.58, "P13–O109": 1.7, "P13–O134": 1.64, "O116–Hf197": 2.2, "O120–Hf218": 2.44}, "broken_bonds_angstrom": {"In6–O103": 3.24, "In8–P13": 5.23, "P13–In22": 5.56, "P13–In23": 5.58, "O116–Hf133": 3.07, "Hf142–O165": 3.22}}], "r²SCAN": [{"eV_higher": 0.08, "net_spin_moment_mu_B": 0, "new_bonds_angstrom": {"In8–O165": 2.14, "P13–O103": 1.59, "P13–O109": 1.72, "P13–O134": 1.64, "O116–Hf197": 2.22, "O120–Hf218": 2.4}, "broken_bonds_angstrom": {"In4–O190": 2.73, "In6–O103": 3.19, "In8–P13": 5.26, "P13–In22": 5.5, "P13–In23": 5.54, "O116–Hf133": 3.01, "Hf142–O165": 3.18}}, {"eV_higher": 0.42, "net_spin_moment_mu_B": 0, "new_bonds_angstrom": {"In1–O141": 2.23, "In2–In21": 2.89, "In8–O165": 2.16, "P10–P13": 2.02, "P10–O103": 1.51, "P10–O134": 1.51}, "broken_bonds_angstrom": {"In1–O105": 2.73, "In2–P10": 5.15, "In6–O103": 3.13, "In8–P13": 3.86, "P10–In18": 5.58, "P10–In21": 4.88, "O121–Hf168": 2.98, "O134–Hf197": 3.5, "O141–Hf219": 3.11, "Hf142–O165": 3.18, "Hf163–O201": 2.88, "O167–Hf197": 3.17}}, {"eV_higher": 0.49, "net_spin_moment_mu_B": 0, "new_bonds_angstrom": {"In1–O141": 2.22, "In2–O106": 2.23, "P10–O103": 1.58, "P10–O109": 1.83, "P10–O134": 1.6, "In18–O105": 2.26, "O116–Hf197": 2.4, "O120–Hf218": 2.48}, "broken_bonds_angstrom": {"In1–O105": 3.43, "In2–P10": 4.3, "In6–O103": 3.1, "P10–In18": 4.8, "P10–In21": 4.91, "O105–Hf184": 3.97, "O106–Hf219": 3.07, "O134–Hf197": 3.02, "O141–Hf219": 3.35}}]}}, {"charge": "+2", "formation_energy_eV": {"HSE06": -0.27, "HISS": -0.27, "r²SCAN": 0.68}, "in_HSE06": {"net_spin_moment_mu_B": 1, "atoms": [{"atom": "O103", "bonds_angstrom": {"P10": 1.587, "Hf218": 2.071}, "bond_angles_degrees": [146.4], "iao_charge": -0.84, "iao_charge_in_the_clean_stack": -0.8}, {"atom": "O134", "bonds_angstrom": {"P10": 1.585, "Hf203": 2.026}, "bond_angles_degrees": [163.0], "iao_charge": -0.83, "iao_charge_in_the_clean_stack": -0.81}, {"atom": "O109", "bonds_angstrom": {"Hf205": 2.026, "Hf197": 2.077, "Hf169": 2.188}, "bond_angles_degrees": [96.4, 112.8, 129.4], "iao_charge": -0.77, "iao_charge_in_the_clean_stack": -0.79}, {"atom": "P13", "bonds_angstrom": {"P10": 2.363, "In22": 2.545, "In8": 2.56, "In23": 2.629}, "bond_angles_degrees": [102.2, 103.8, 107.7, 112.7, 115.0, 115.6], "iao_charge": -0.31, "iao_charge_in_the_clean_stack": -0.38}, {"atom": "P10", "bonds_angstrom": {"O134": 1.585, "O103": 1.587, "P13": 2.363}, "bond_angles_degrees": [94.9, 103.9, 105.1], "iao_charge": 1.05, "iao_charge_in_the_clean_stack": -0.38}, {"atom": "In2", "bonds_angstrom": {"O102": 2.045, "O105": 2.085, "P11": 2.529, "In21": 3.059}, "bond_angles_degrees": [95.2, 100.6, 111.9, 112.8, 114.3, 119.2], "iao_charge": 0.7, "iao_charge_in_the_clean_stack": 0.67}, {"atom": "In1", "bonds_angstrom": {"O104": 2.103, "O141": 2.149, "P9": 2.487, "P14": 2.504}, "bond_angles_degrees": [79.8, 104.1, 106.6, 117.4, 119.9, 121.1], "iao_charge": 0.7, "iao_charge_in_the_clean_stack": 0.7}, {"atom": "O105", "bonds_angstrom": {"In2": 2.085, "Hf205": 2.102, "In18": 2.275}, "bond_angles_degrees": [106.3, 116.7, 136.8], "iao_charge": -0.82, "iao_charge_in_the_clean_stack": -0.81}], "distances_across_the_defect_angstrom": {"O134–P10": 1.58, "O103–P10": 1.59, "P13–P10": 2.36, "O103–O134": 2.5, "O109–P10": 2.93, "O134–P13": 2.96}, "new_bonds_angstrom": {"In1–O141": 2.15, "In2–In21": 3.06, "P10–P13": 2.36, "P10–O103": 1.59, "P10–O134": 1.58, "In18–O105": 2.28}, "broken_bonds_angstrom": {"In1–O105": 3.36, "In2–P10": 4.4, "In6–O103": 3.08, "P10–In18": 4.77, "P10–In21": 4.58, "O105–Hf184": 3.87, "O121–Hf168": 2.93, "O134–Hf197": 3.35, "O141–Hf219": 3.3, "Hf163–O201": 2.97, "O167–Hf197": 3.22}, "largest_move_of_a_host_atom_angstrom": {"within 5 Å": 2.99, "beyond": 1.24}, "hirshfeld_spins": {"In2": 0.26, "In21": 0.2, "P28": 0.1, "P11": 0.06}, "hyperfine_couplings_MHz": [{"atom": "In2", "isotope": "In-115", "isotropic": 1873.3, "principal_values": [1782.8, 1786.3, 2050.7]}, {"atom": "In21", "isotope": "In-115", "isotropic": 13.2, "principal_values": [-72.2, -66.3, 178.2]}, {"atom": "P28", "isotope": "P-31", "isotropic": 57.1, "principal_values": [12.1, 15.4, 143.6]}, {"atom": "P11", "isotope": "P-31", "isotropic": 28.6, "principal_values": [2.8, 4.1, 78.9]}], "localised_orbitals": [{"eV": -0.55, "spin": "up", "filling": 1.0, "share_on_the_near_atoms": 0.47, "largest_shares": {"P10": 0.16, "P13": 0.12, "In2": 0.06, "In21": 0.05}}, {"eV": -0.48, "spin": "down", "filling": 1.0, "share_on_the_near_atoms": 0.41, "largest_shares": {"P10": 0.16, "P13": 0.12, "P30": 0.04, "O103": 0.04}}, {"eV": 0.51, "spin": "down", "filling": 0.0, "share_on_the_near_atoms": 0.33, "largest_shares": {"In2": 0.23, "In21": 0.18, "P28": 0.1, "P11": 0.06}}], "included_correction_for_periodic_images_eV": 0.1, "near_atoms_angstrom": {"P10": [0.37, 0.36, 0.08], "O103": [1.51, -0.61, -0.44], "O134": [0.26, 1.47, -1.04], "O109": [-1.49, -0.99, -1.74], "P13": [1.42, 1.76, 1.66], "Hf205": [-3.15, -0.11, -1.0], "O105": [-3.12, -0.58, 1.05], "O108": [-2.67, 1.85, -1.2], "Hf218": [2.55, -1.33, -2.08], "O122": [1.35, -0.11, -3.36], "Hf197": [-0.5, -0.64, -3.54], "Hf203": [0.37, 3.22, -2.05], "O120": [0.16, -2.59, -2.84], "O102": [-1.75, -3.53, -0.02], "In2": [-2.6, -2.54, 1.55], "Hf169": [-1.72, -3.15, -2.01], "In21": [-0.17, -2.76, 3.39], "In8": [3.18, 3.02, 0.29], "In22": [2.64, 0.46, 3.48], "In23": [-0.21, 3.27, 3.07], "In18": [-3.39, 0.53, 3.02], "O104": [4.53, 1.73, -0.68], "P14": [4.35, -0.93, 2.29], "P9": [-4.59, 2.27, 1.69], "O141": [-5.36, -0.17, -1.01], "In1": [5.58, 0.64, 0.78], "P11": [-4.62, -4.0, 1.99]}}, "higher_forms_without_the_electronic_search": {"HSE06": [{"eV_higher": 0.19, "net_spin_moment_mu_B": 1, "new_bonds_angstrom": {"In1–O141": 2.22, "In2–In21": 2.76, "P10–O103": 1.56, "P10–O109": 1.7, "P10–O134": 1.57, "In18–O105": 2.31, "O116–Hf197": 2.21, "O120–Hf218": 2.48}, "broken_bonds_angstrom": {"In1–O105": 3.33, "In2–P10": 4.08, "In6–O103": 3.12, "P10–In18": 4.94, "P10–In21": 4.67, "O105–Hf184": 3.9, "O116–Hf133": 2.98, "O134–Hf197": 3.12, "O141–Hf219": 3.25}}], "r²SCAN": [{"eV_higher": 0.13, "net_spin_moment_mu_B": 1, "new_bonds_angstrom": {"In1–O141": 2.24, "In2–In21": 2.89, "In8–O165": 2.19, "P10–P13": 2.21, "P10–O103": 1.56, "P10–O134": 1.55}, "broken_bonds_angstrom": {"In1–O105": 2.74, "In2–P10": 4.65, "In6–O103": 3.08, "In8–P13": 3.51, "P10–In18": 5.22, "P10–In21": 4.54, "O121–Hf168": 2.89, "O134–Hf197": 3.39, "O141–Hf219": 3.11, "Hf142–O165": 3.2, "O167–Hf197": 3.14}}, {"eV_higher": 0.16, "net_spin_moment_mu_B": 1, "new_bonds_angstrom": {"In1–O141": 2.23, "In2–In21": 2.76, "P10–O103": 1.57, "P10–O109": 1.7, "P10–O134": 1.57, "In18–O105": 2.3, "O116–Hf197": 2.22, "O120–Hf218": 2.46}, "broken_bonds_angstrom": {"In1–O105": 3.33, "In2–P10": 4.07, "In6–O103": 3.09, "P10–In18": 4.93, "P10–In21": 4.66, "O105–Hf184": 3.9, "O116–Hf133": 2.92, "O134–Hf197": 3.12, "O141–Hf219": 3.24}}, {"eV_higher": 0.22, "net_spin_moment_mu_B": 1, "new_bonds_angstrom": {"In1–O141": 2.22, "In2–In21": 2.9, "P10–P13": 2.23, "P10–O103": 1.54, "P10–O134": 1.53}, "broken_bonds_angstrom": {"In1–O105": 2.61, "In2–P10": 4.69, "In6–O103": 3.08, "P10–In18": 5.25, "P10–In21": 4.54, "O121–Hf168": 2.91, "O134–Hf197": 3.4, "O141–Hf219": 3.09, "Hf163–O201": 2.86, "O167–Hf197": 3.15}}]}}, {"charge": "+1", "formation_energy_eV": {"HSE06": -0.19, "HISS": -0.06, "r²SCAN": 0.56}, "in_HSE06": {"net_spin_moment_mu_B": 0, "atoms": [{"atom": "O103", "bonds_angstrom": {"P10": 1.588, "Hf218": 2.067}, "bond_angles_degrees": [147.0], "iao_charge": -0.84, "iao_charge_in_the_clean_stack": -0.8}, {"atom": "O134", "bonds_angstrom": {"P10": 1.585, "Hf203": 2.024}, "bond_angles_degrees": [162.2], "iao_charge": -0.83, "iao_charge_in_the_clean_stack": -0.81}, {"atom": "O109", "bonds_angstrom": {"Hf205": 2.031, "Hf197": 2.067, "Hf169": 2.193}, "bond_angles_degrees": [96.8, 112.6, 130.0], "iao_charge": -0.78, "iao_charge_in_the_clean_stack": -0.79}, {"atom": "P13", "bonds_angstrom": {"P10": 2.364, "In22": 2.552, "In8": 2.561, "In23": 2.637}, "bond_angles_degrees": [102.4, 104.3, 107.5, 112.6, 115.0, 115.0], "iao_charge": -0.31, "iao_charge_in_the_clean_stack": -0.38}, {"atom": "P10", "bonds_angstrom": {"O134": 1.585, "O103": 1.588, "P13": 2.364}, "bond_angles_degrees": [95.4, 103.6, 105.3], "iao_charge": 1.05, "iao_charge_in_the_clean_stack": -0.38}, {"atom": "In1", "bonds_angstrom": {"O104": 2.114, "O141": 2.157, "P9": 2.487, "P14": 2.503}, "bond_angles_degrees": [79.0, 104.0, 107.9, 117.2, 119.3, 121.4], "iao_charge": 0.69, "iao_charge_in_the_clean_stack": 0.7}, {"atom": "O105", "bonds_angstrom": {"Hf205": 2.058, "In2": 2.111, "In18": 2.284}, "bond_angles_degrees": [100.3, 117.4, 140.7], "iao_charge": -0.82, "iao_charge_in_the_clean_stack": -0.81}, {"atom": "In2", "bonds_angstrom": {"O102": 2.086, "O105": 2.111, "P11": 2.621, "In21": 2.76}, "bond_angles_degrees": [91.8, 101.8, 104.9, 110.4, 120.1, 122.9], "iao_charge": 0.58, "iao_charge_in_the_clean_stack": 0.67}], "distances_across_the_defect_angstrom": {"O134–P10": 1.59, "O103–P10": 1.59, "P13–P10": 2.36, "O103–O134": 2.49, "O109–P10": 2.95, "O134–P13": 2.97}, "new_bonds_angstrom": {"In1–O141": 2.16, "In2–In21": 2.76, "P10–P13": 2.36, "P10–O103": 1.59, "P10–O134": 1.59, "In18–O105": 2.28}, "broken_bonds_angstrom": {"In1–O105": 3.24, "In2–P10": 4.2, "In6–O103": 3.09, "P10–In18": 4.77, "P10–In21": 4.46, "O105–Hf184": 3.81, "O121–Hf168": 2.92, "O134–Hf197": 3.34, "O141–Hf219": 3.29, "Hf163–O201": 2.97, "O167–Hf197": 3.26}, "largest_move_of_a_host_atom_angstrom": {"within 5 Å": 2.99, "beyond": 1.27}, "localised_orbitals": [{"eV": -0.48, "spin": "both", "filling": 1.0, "share_on_the_near_atoms": 0.45, "largest_shares": {"P10": 0.14, "P13": 0.1, "In2": 0.05, "In21": 0.04}}], "included_correction_for_periodic_images_eV": 0.03, "near_atoms_angstrom": {"P10": [0.36, 0.36, 0.08], "O103": [1.51, -0.61, -0.44], "O134": [0.25, 1.46, -1.05], "O109": [-1.51, -0.98, -1.77], "P13": [1.42, 1.77, 1.66], "Hf205": [-3.18, -0.1, -1.03], "O105": [-3.21, -0.51, 0.99], "O108": [-2.68, 1.86, -1.23], "Hf218": [2.56, -1.33, -2.07], "O122": [1.35, -0.12, -3.36], "Hf197": [-0.5, -0.64, -3.54], "In2": [-2.43, -2.38, 1.61], "Hf203": [0.36, 3.21, -2.05], "O120": [0.13, -2.6, -2.86], "O102": [-1.77, -3.47, -0.04], "Hf169": [-1.74, -3.15, -2.01], "In21": [-0.3, -2.61, 3.34], "In22": [2.65, 0.47, 3.48], "In8": [3.18, 3.04, 0.29], "In23": [-0.22, 3.3, 3.06], "In18": [-3.4, 0.54, 3.01], "O104": [4.53, 1.75, -0.68], "P14": [4.36, -0.92, 2.29], "P9": [-4.58, 2.3, 1.69], "O141": [-5.39, -0.17, -1.04], "In1": [5.6, 0.65, 0.78], "P11": [-4.54, -3.92, 1.89]}}, "higher_forms_without_the_electronic_search": {"HSE06": [{"eV_higher": 0.16, "net_spin_moment_mu_B": 0, "new_bonds_angstrom": {"In1–O141": 2.21, "In2–In21": 2.88, "P10–P13": 2.35, "P10–O103": 1.59, "P10–O134": 1.58}, "broken_bonds_angstrom": {"In1–O105": 2.68, "In2–P10": 4.39, "In6–O103": 3.1, "P10–In18": 5.11, "P10–In21": 4.39, "O121–Hf168": 2.92, "O134–Hf197": 3.36, "O141–Hf219": 3.14, "Hf163–O201": 2.93, "O167–Hf197": 3.22}}], "r²SCAN": [{"eV_higher": 0.17, "net_spin_moment_mu_B": 0, "new_bonds_angstrom": {"In1–O141": 2.23, "In2–In21": 2.89, "P10–P13": 2.37, "P10–O103": 1.59, "P10–O134": 1.59}, "broken_bonds_angstrom": {"In1–O105": 2.62, "In2–P10": 4.35, "In6–O103": 3.07, "P10–In18": 5.05, "P10–In21": 4.39, "O134–Hf197": 3.38, "O141–Hf219": 3.09, "O167–Hf197": 3.09}}, {"eV_higher": 0.37, "net_spin_moment_mu_B": 0, "new_bonds_angstrom": {"In1–O141": 2.23, "In2–In21": 2.76, "P10–O103": 1.58, "P10–O109": 1.8, "P10–O134": 1.61, "In18–O105": 2.34, "O116–Hf197": 2.26, "O120–Hf218": 2.45}, "broken_bonds_angstrom": {"In1–O105": 3.23, "In2–P10": 3.86, "In6–O103": 3.1, "P10–In18": 4.84, "P10–In21": 4.56, "O105–Hf184": 3.87, "O116–Hf133": 2.86, "O134–Hf197": 2.99, "O141–Hf219": 3.25}}, {"eV_higher": 0.49, "net_spin_moment_mu_B": 0, "new_bonds_angstrom": {"In8–O165": 2.15, "P10–Hf205": 3.22, "P13–O103": 1.59, "P13–O109": 1.71, "P13–O134": 1.65, "In22–In23": 3.05, "O116–Hf197": 2.23, "O120–Hf218": 2.42}, "broken_bonds_angstrom": {"In4–O190": 2.79, "In6–O103": 3.17, "In8–P13": 5.28, "P13–In22": 4.74, "P13–In23": 4.88, "O116–Hf133": 2.99, "Hf142–O165": 3.19}}, {"eV_higher": 0.87, "net_spin_moment_mu_B": 0, "new_bonds_angstrom": {"In1–O141": 2.16, "In2–In21": 2.76, "P10–P13": 2.34, "P10–O103": 1.58, "P10–O134": 1.59, "In18–O105": 2.28}, "broken_bonds_angstrom": {"In1–O105": 3.3, "In2–P10": 5.4, "In6–O103": 3.07, "P10–In18": 5.96, "P10–In21": 5.33, "O105–Hf184": 3.9, "O121–Hf168": 2.87, "O134–Hf197": 3.25, "O141–Hf219": 3.28, "Hf163–O201": 2.9, "O167–Hf197": 3.24}}]}}, {"charge": "0", "formation_energy_eV": {"HSE06": 1.49, "HISS": 1.82, "r²SCAN": 1.9}, "in_HSE06": {"net_spin_moment_mu_B": 1, "atoms": [{"atom": "O103", "bonds_angstrom": {"P10": 1.592, "Hf218": 2.064}, "bond_angles_degrees": [148.0], "iao_charge": -0.84, "iao_charge_in_the_clean_stack": -0.8}, {"atom": "O134", "bonds_angstrom": {"P10": 1.583, "Hf203": 2.027}, "bond_angles_degrees": [161.9], "iao_charge": -0.83, "iao_charge_in_the_clean_stack": -0.81}, {"atom": "O109", "bonds_angstrom": {"Hf205": 2.023, "Hf197": 2.072, "Hf169": 2.193}, "bond_angles_degrees": [96.6, 110.3, 127.8], "iao_charge": -0.77, "iao_charge_in_the_clean_stack": -0.79}, {"atom": "P13", "bonds_angstrom": {"P10": 2.351, "In22": 2.559, "In8": 2.575, "In23": 2.643}, "bond_angles_degrees": [103.3, 104.0, 106.7, 112.4, 114.4, 116.0], "iao_charge": -0.31, "iao_charge_in_the_clean_stack": -0.38}, {"atom": "P10", "bonds_angstrom": {"O134": 1.583, "O103": 1.592, "P13": 2.351}, "bond_angles_degrees": [96.2, 103.6, 104.1], "iao_charge": 1.03, "iao_charge_in_the_clean_stack": -0.38}, {"atom": "In18", "bonds_angstrom": {"P26": 2.59, "P9": 2.605, "P25": 2.628, "In2": 3.103}, "bond_angles_degrees": [88.3, 101.4, 103.7, 111.2, 118.3, 134.5], "iao_charge": 0.18, "iao_charge_in_the_clean_stack": 0.31}, {"atom": "In1", "bonds_angstrom": {"O104": 2.148, "O141": 2.23, "P9": 2.496, "P14": 2.537}, "bond_angles_degrees": [73.6, 106.1, 111.7, 116.4, 116.7, 123.6], "iao_charge": 0.69, "iao_charge_in_the_clean_stack": 0.7}, {"atom": "O105", "bonds_angstrom": {"Hf205": 2.097, "In2": 2.165, "Hf184": 2.269}, "bond_angles_degrees": [94.3, 113.4, 125.7], "iao_charge": -0.82, "iao_charge_in_the_clean_stack": -0.81}], "distances_across_the_defect_angstrom": {"O134–P10": 1.58, "O103–P10": 1.59, "P13–P10": 2.35, "O103–O134": 2.5, "O134–P13": 2.97, "O109–P10": 2.98}, "new_bonds_angstrom": {"In1–O141": 2.23, "In2–In18": 3.1, "In2–In21": 2.91, "P10–P13": 2.35, "P10–O103": 1.59, "P10–O134": 1.58}, "broken_bonds_angstrom": {"In1–O105": 2.67, "In2–P10": 4.33, "In6–O103": 3.14, "P10–In18": 4.68, "P10–In21": 4.42, "O121–Hf168": 2.91, "O134–Hf197": 3.37, "O141–Hf219": 3.11, "Hf163–O201": 2.9, "O167–Hf197": 3.22}, "largest_move_of_a_host_atom_angstrom": {"within 5 Å": 2.98, "beyond": 1.21}, "hirshfeld_spins": {"In18": 0.26, "In21": 0.14, "In2": 0.09, "P9": 0.09}, "hyperfine_couplings_MHz": [{"atom": "In18", "isotope": "In-115", "isotropic": 2897.6, "principal_values": [2811.8, 2821.2, 3059.8]}, {"atom": "In21", "isotope": "In-115", "isotropic": 1715.5, "principal_values": [1662.9, 1672.2, 1811.5]}, {"atom": "In2", "isotope": "In-115", "isotropic": -476.6, "principal_values": [-513.7, -508.2, -407.9]}, {"atom": "P9", "isotope": "P-31", "isotropic": 126.1, "principal_values": [91.2, 93.2, 193.9]}], "localised_orbitals": [{"eV": -0.38, "spin": "up", "filling": 1.0, "share_on_the_near_atoms": 0.44, "largest_shares": {"P10": 0.18, "P13": 0.13, "P14": 0.05, "P30": 0.04}}, {"eV": -0.37, "spin": "down", "filling": 1.0, "share_on_the_near_atoms": 0.43, "largest_shares": {"P10": 0.17, "P13": 0.12, "P14": 0.05, "P30": 0.05}}, {"eV": 1.28, "spin": "up", "filling": 1.0, "share_on_the_near_atoms": 0.28, "largest_shares": {"In18": 0.22, "In21": 0.14, "In2": 0.09, "P9": 0.08}}], "included_correction_for_periodic_images_eV": -0.06, "near_atoms_angstrom": {"P10": [0.37, 0.36, 0.11], "O103": [1.53, -0.59, -0.42], "O134": [0.25, 1.46, -1.03], "O109": [-1.5, -0.98, -1.79], "P13": [1.44, 1.74, 1.68], "Hf205": [-3.24, -0.14, -1.19], "O108": [-2.71, 1.83, -1.24], "Hf218": [2.65, -1.27, -2.02], "O122": [1.37, -0.13, -3.34], "Hf197": [-0.47, -0.64, -3.55], "Hf203": [0.4, 3.21, -2.04], "O102": [-1.84, -3.42, -0.04], "In2": [-2.7, -2.31, 1.58], "O120": [0.09, -2.62, -2.9], "Hf169": [-1.75, -3.14, -2.04], "In21": [-0.35, -2.65, 3.26], "O105": [-4.13, -1.27, 0.33], "In22": [2.68, 0.4, 3.48], "In8": [3.24, 2.97, 0.31], "In18": [-3.16, 0.31, 3.17], "In23": [-0.2, 3.27, 3.08], "O104": [4.6, 1.73, -0.67], "P14": [4.43, -0.94, 2.28], "P9": [-4.4, 2.09, 1.73], "P26": [-1.66, 1.82, 4.66], "O141": [-5.45, -0.09, -1.35], "In1": [5.75, 0.54, 0.7], "Hf184": [-5.65, -2.25, -1.05], "P25": [-4.56, -1.08, 4.91]}}, "change of HSE06's formation energy in a cell of twice the area, eV": -0.07, "higher_forms_without_the_electronic_search": {"r²SCAN": [{"eV_higher": 1.19, "net_spin_moment_mu_B": 1, "new_bonds_angstrom": {"P15–H110": 1.43, "O120–Hf218": 2.41, "Hf130–O134": 2.29}, "broken_bonds_angstrom": {"In6–P15": 3.53, "In6–H110": 2.4}}]}}, {"charge": "−1", "formation_energy_eV": {"HSE06": 3.02, "HISS": 3.52, "r²SCAN": 2.99}, "in_HSE06": {"net_spin_moment_mu_B": 0, "atoms": [{"atom": "O103", "bonds_angstrom": {"In6": 1.944, "Hf218": 1.946}, "bond_angles_degrees": [105.7], "iao_charge": -0.76, "iao_charge_in_the_clean_stack": -0.8}, {"atom": "O134", "bonds_angstrom": {"Hf203": 2.01, "Hf197": 2.085, "Hf130": 2.279}, "bond_angles_degrees": [99.1, 105.1, 136.1], "iao_charge": -0.77, "iao_charge_in_the_clean_stack": -0.81}, {"atom": "O109", "bonds_angstrom": {"Hf205": 2.023, "Hf169": 2.085, "Hf197": 2.109}, "bond_angles_degrees": [102.3, 112.0, 112.2], "iao_charge": -0.73, "iao_charge_in_the_clean_stack": -0.79}, {"atom": "P13", "bonds_angstrom": {"In22": 2.522, "In8": 2.589, "In23": 2.607}, "bond_angles_degrees": [96.4, 103.2, 113.6], "iao_charge": -0.42, "iao_charge_in_the_clean_stack": -0.38}, {"atom": "P10", "bonds_angstrom": {"In2": 2.461, "In21": 2.532, "In18": 2.533}, "bond_angles_degrees": [90.4, 95.3, 106.0], "iao_charge": -0.36, "iao_charge_in_the_clean_stack": -0.38}, {"atom": "In6", "bonds_angstrom": {"O103": 1.944, "O171": 2.122, "P14": 2.397}, "bond_angles_degrees": [84.7, 97.5, 174.5], "iao_charge": 0.85, "iao_charge_in_the_clean_stack": 0.56}, {"atom": "P15", "bonds_angstrom": {"H110": 1.42, "In24": 2.591, "In7": 2.616, "In21": 2.652}, "bond_angles_degrees": [103.4, 104.1, 105.6, 109.3, 115.0, 118.5], "iao_charge": -0.2, "iao_charge_in_the_clean_stack": -0.37}, {"atom": "H110", "bonds_angstrom": {"P15": 1.42}, "iao_charge": 0.01, "iao_charge_in_the_clean_stack": -0.18}], "distances_across_the_defect_angstrom": {"O134–O109": 2.73, "O103–O109": 3.07, "O109–P10": 3.5, "O103–P13": 3.54, "P13–P10": 3.74, "O103–O134": 3.75}, "new_bonds_angstrom": {"P15–H110": 1.42, "O120–Hf218": 2.5, "Hf130–O134": 2.28}, "broken_bonds_angstrom": {"In6–P15": 3.75, "In6–H110": 2.61}, "largest_move_of_a_host_atom_angstrom": {"within 5 Å": 1.87, "beyond": 0.46}, "included_correction_for_periodic_images_eV": 0.05, "near_atoms_angstrom": {"O103": [1.43, -1.0, -0.7], "O109": [-1.49, -1.14, -1.66], "P10": [-1.55, -0.77, 1.83], "P13": [1.36, 1.59, 1.71], "O134": [-0.86, 1.4, -2.45], "In6": [2.77, -1.0, 0.71], "Hf205": [-3.25, -0.27, -1.18], "Hf197": [-0.71, -0.41, -3.48], "Hf218": [2.39, -1.41, -2.34], "O108": [-3.11, 1.71, -1.07], "O122": [1.24, -0.09, -3.52], "Hf203": [0.29, 3.03, -2.22], "O120": [0.24, -2.58, -2.87], "In21": [-0.25, -2.37, 3.3], "H110": [1.96, -3.47, 0.97], "Hf169": [-1.7, -3.18, -2.05], "O102": [-1.96, -3.67, -0.06], "In8": [3.17, 2.77, 0.28], "In2": [-3.14, -2.56, 1.26], "O171": [4.12, -1.48, -0.85], "In23": [-0.14, 3.23, 3.07], "In22": [2.66, 0.7, 3.68], "In18": [-3.13, 0.47, 3.37], "P15": [1.1, -4.15, 1.88], "O105": [-4.62, -1.11, 0.33], "Hf130": [-2.8, 2.16, -3.36], "P14": [4.38, -0.77, 2.47], "In7": [-0.66, -5.29, 0.32], "In24": [2.71, -5.65, 3.24]}}, "change of HSE06's formation energy in a cell of twice the area, eV": -0.03, "higher_forms_without_the_electronic_search": {"r²SCAN": [{"eV_higher": 0.51, "net_spin_moment_mu_B": 0, "new_bonds_angstrom": {"In8–In22": 3.16, "P10–Hf205": 3.22, "P13–O103": 1.59, "P13–O109": 1.7, "P13–O134": 1.66, "In22–In23": 3.02}, "broken_bonds_angstrom": {"In4–O190": 2.73, "In6–O103": 3.18, "In8–P13": 4.06, "P13–In22": 4.47, "P13–In23": 4.93}}]}}, {"charge": "−2", "formation_energy_eV": {"HSE06": 5.25, "HISS": 5.81, "r²SCAN": 4.85}, "in_HSE06": {"net_spin_moment_mu_B": 1, "atoms": [{"atom": "O103", "bonds_angstrom": {"Hf218": 1.911, "In6": 2.057}, "bond_angles_degrees": [103.2], "iao_charge": -0.79, "iao_charge_in_the_clean_stack": -0.8}, {"atom": "O134", "bonds_angstrom": {"Hf203": 2.003, "Hf197": 2.086, "Hf130": 2.284}, "bond_angles_degrees": [100.8, 104.1, 135.8], "iao_charge": -0.78, "iao_charge_in_the_clean_stack": -0.81}, {"atom": "O109", "bonds_angstrom": {"Hf205": 2.025, "Hf197": 2.105, "Hf169": 2.108}, "bond_angles_degrees": [101.5, 111.3, 112.8], "iao_charge": -0.74, "iao_charge_in_the_clean_stack": -0.79}, {"atom": "P13", "bonds_angstrom": {"In22": 2.546, "In23": 2.614, "In8": 2.659}, "bond_angles_degrees": [107.7, 107.7, 127.9], "iao_charge": -0.2, "iao_charge_in_the_clean_stack": -0.38}, {"atom": "P10", "bonds_angstrom": {"In2": 2.458, "In18": 2.522, "In21": 2.537}, "bond_angles_degrees": [88.3, 94.5, 108.6], "iao_charge": -0.4, "iao_charge_in_the_clean_stack": -0.38}], "distances_across_the_defect_angstrom": {"O134–O109": 2.73, "O103–O109": 3.36, "O109–P10": 3.56, "O103–P13": 4.01, "P13–P10": 4.08, "O103–P10": 4.1}, "new_bonds_angstrom": {"Hf130–O134": 2.28}, "largest_move_of_a_host_atom_angstrom": {"within 5 Å": 0.93, "beyond": 0.37}, "hirshfeld_spins": {"P13": 0.74}, "hyperfine_couplings_MHz": [{"atom": "P13", "isotope": "P-31", "isotropic": 189.1, "principal_values": [-75.7, -74.2, 717.1]}, {"atom": "In22", "isotope": "In-115", "isotropic": -136.3, "principal_values": [-142.1, -134.4, -132.5]}, {"atom": "In23", "isotope": "In-115", "isotropic": -111.8, "principal_values": [-114.9, -111.8, -108.6]}, {"atom": "P16", "isotope": "P-31", "isotropic": 47.1, "principal_values": [32.3, 34.6, 74.3]}], "localised_orbitals": [{"eV": 1.19, "spin": "down", "filling": 0.0, "share_on_the_near_atoms": 0.64, "largest_shares": {"P13": 0.6}}], "included_correction_for_periodic_images_eV": 0.2, "near_atoms_angstrom": {"O103": [1.71, -1.3, -0.45], "O109": [-1.43, -1.12, -1.61], "P10": [-1.59, -0.79, 1.93], "O134": [-0.79, 1.41, -2.43], "P13": [1.45, 1.94, 1.89], "Hf205": [-3.19, -0.23, -1.18], "Hf197": [-0.58, -0.42, -3.41], "O122": [1.36, -0.1, -3.33], "Hf218": [2.64, -1.35, -2.12], "O108": [-3.05, 1.74, -1.09], "Hf203": [0.33, 3.05, -2.21], "In6": [2.83, -2.56, 0.74], "O120": [0.16, -2.61, -2.91], "Hf169": [-1.69, -3.17, -2.04], "O102": [-2.0, -3.66, -0.06], "In21": [-0.38, -2.48, 3.39], "In2": [-3.16, -2.57, 1.29], "In8": [3.3, 2.82, 0.19], "In22": [2.6, 0.42, 3.58], "In23": [-0.34, 3.35, 3.18], "In18": [-3.27, 0.44, 3.35], "O105": [-4.55, -1.15, 0.3], "Hf130": [-2.73, 2.18, -3.35]}}, "change of HSE06's formation energy in a cell of twice the area, eV": -0.08}, {"charge": "−3", "formation_energy_eV": {"HSE06": 5.81, "HISS": 6.73, "r²SCAN": 5.15}, "in_HSE06": {"net_spin_moment_mu_B": 0, "atoms": [{"atom": "O103", "bonds_angstrom": {"Hf218": 1.904, "In6": 2.055}, "bond_angles_degrees": [104.1], "iao_charge": -0.78, "iao_charge_in_the_clean_stack": -0.8}, {"atom": "O134", "bonds_angstrom": {"Hf203": 2.009, "Hf197": 2.078, "Hf130": 2.27}, "bond_angles_degrees": [101.7, 104.5, 135.7], "iao_charge": -0.78, "iao_charge_in_the_clean_stack": -0.81}, {"atom": "O109", "bonds_angstrom": {"Hf205": 2.027, "Hf197": 2.101, "Hf169": 2.106}, "bond_angles_degrees": [101.8, 111.1, 113.4], "iao_charge": -0.74, "iao_charge_in_the_clean_stack": -0.79}, {"atom": "P13", "bonds_angstrom": {"In22": 2.52, "In23": 2.554, "In8": 2.583}, "bond_angles_degrees": [97.9, 99.1, 113.1], "iao_charge": -0.38, "iao_charge_in_the_clean_stack": -0.38}, {"atom": "P10", "bonds_angstrom": {"In2": 2.456, "In18": 2.524, "In21": 2.539}, "bond_angles_degrees": [88.5, 94.8, 107.7], "iao_charge": -0.37, "iao_charge_in_the_clean_stack": -0.38}], "distances_across_the_defect_angstrom": {"O134–O109": 2.72, "O103–O109": 3.35, "O109–P10": 3.55, "P13–P10": 3.64, "O103–P13": 3.67, "O103–P10": 4.09}, "new_bonds_angstrom": {"Hf130–O134": 2.27}, "largest_move_of_a_host_atom_angstrom": {"within 5 Å": 0.93, "beyond": 0.37}, "localised_orbitals": [{"eV": 0.16, "spin": "both", "filling": 1.0, "share_on_the_near_atoms": 0.46, "largest_shares": {"P13": 0.33, "P10": 0.07, "P16": 0.05}}], "included_correction_for_periodic_images_eV": 0.43, "near_atoms_angstrom": {"O103": [1.7, -1.35, -0.46], "O109": [-1.44, -1.12, -1.62], "P13": [1.14, 1.62, 1.63], "P10": [-1.59, -0.78, 1.91], "O134": [-0.8, 1.4, -2.43], "Hf205": [-3.21, -0.24, -1.18], "Hf197": [-0.58, -0.43, -3.41], "O122": [1.37, -0.11, -3.34], "Hf218": [2.65, -1.35, -2.11], "O108": [-3.05, 1.74, -1.09], "Hf203": [0.34, 3.04, -2.19], "In6": [2.83, -2.55, 0.77], "O120": [0.15, -2.61, -2.91], "Hf169": [-1.7, -3.17, -2.03], "In8": [3.09, 2.72, 0.34], "O102": [-2.0, -3.64, -0.05], "In21": [-0.37, -2.45, 3.39], "In2": [-3.17, -2.56, 1.31], "In22": [2.49, 0.52, 3.44], "In23": [-0.18, 3.28, 3.06], "In18": [-3.23, 0.48, 3.36], "O105": [-4.57, -1.13, 0.3], "Hf130": [-2.73, 2.17, -3.32]}}, "change of HSE06's formation energy in a cell of twice the area, eV": 0.0, "higher_forms_without_the_electronic_search": {"r²SCAN": [{"eV_higher": 0.63, "net_spin_moment_mu_B": 0, "new_bonds_angstrom": {"P13–O103": 1.64, "In22–In23": 3.24, "Hf130–O134": 2.26}, "broken_bonds_angstrom": {"In6–O103": 2.89, "P13–In23": 3.48}}, {"eV_higher": 1.01, "net_spin_moment_mu_B": 0, "new_bonds_angstrom": {"In6–In8": 2.85, "In6–P13": 2.81, "P15–H110": 1.42, "Hf130–O134": 2.34}, "broken_bonds_angstrom": {"In6–P15": 4.5, "In6–H110": 3.33}}]}}], "to_add_to_HSE06's_formation_energies_eV": {"with In from InP that is in equilibrium with the element P": -0.67}, "agreement_of_the_functionals": {"formation_energies_of_one_sign": "4 of 8"}, "run_times": ["r²SCAN relaxation in our DFT code (221 atoms): 172 s on 16 vCPUs (AMD EPYC).", "search of the defect's forms with the learned potential PET-MAD, 2 runs (220 atoms): 256 to 298 s each on 16 vCPUs (AMD EPYC).", "r²SCAN single point with a search for lower states in our DFT code (221 atoms): 195 s on 32 vCPUs (AMD EPYC).", "r²SCAN rough single points on the proposed forms in our DFT code, 3 runs (220 atoms): 179 to 310 s each on 16 vCPUs (AMD EPYC 9755, Intel Xeon 6975P-C).", "r²SCAN relaxation in our DFT code, 49 runs (220 to 221 atoms): 14 to 45 s each on one H100.", "relaxations with a learned potential, and not DFT, 15 runs (220 atoms): 10 to 22 s each on one shared H100.", "r²SCAN single point with a search for lower states in our DFT code, 8 runs (220 atoms): 18 to 25 s each on one H100.", "HSE06 relaxation in our DFT code (221 atoms): 416 s on 32 vCPUs (AMD EPYC).", "HSE06 single point with a search for lower states in our DFT code (221 atoms): 71 s on one H200.", "HSE06 relaxation in our DFT code, 20 runs (220 to 442 atoms): 26 to 283 s each on one H100.", "HSE06 single point with a search for lower states in our DFT code, 13 runs (220 atoms): 63 to 75 s each on one H100.", "HISS single point with a search for lower states in our DFT code, 8 runs (220 atoms): 75 to 89 s each on one H100.", "HISS single point with a search for lower states in our DFT code (221 atoms): 102 s on one H200.", "TASK single point with a search for lower states in our DFT code, 8 runs (220 atoms): 18 to 30 s each on one H100.", "TASK single point with a search for lower states in our DFT code (221 atoms): 180 s on 32 vCPUs (AMD EPYC)."]}